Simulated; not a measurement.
{"formula": "MoCr4", "space_group": "I4/m", "property": "Bader charges", "method": {"name": "r²SCAN, with Bader's analysis of the density", "program": "our DFT code", "known_error": "In our tests on over 100 crystals, our DFT code's and VASP's mean charges of an element differed by 0.01 e in the median, and by about 0.3 e at most, in perchlorates, where our DFT code's match a calculation with all the electrons."}, "notes": ["A Bader charge is not an oxidation state: in a salt it's usually smaller, and in an alloy it also counts how the atoms share the space.", "Our own script averages the atoms' charges, and gives any maximum of the density on a bond between two like atoms of a non-metal or metalloid to those atoms.", "Electrons between the atoms, as in an electride, count as an atom's unless the density has a maximum there.", "The remaining notes are on the crystal's structure and ground state.", "r²SCAN puts the magnetic metals Cr, Fe and Co too low in energy beside many of their compounds, so one that has been made can seem unstable, most of all where that element is among its competing phases.", "r²SCAN can give a metal moments that are too large, or that the real one lacks, and can choose the wrong order."], "structure": {"cell": {"a": 6.691, "c": 3.008}, "sites": [["Mo", "2a", 0, 0, 0], ["Cr", "8h", 0.2, 0.4033, 0]], "relaxed_in": "r²SCAN", "starting_structure": "a calculated one from the Alexandria database"}, "values": {"mean_charges_e": {"Mo": -0.44, "Cr": 0.11}, "mean_basin_volumes_Å3": {"Mo": 17.0, "Cr": 12.6}}, "ground_state": {"method": "r²SCAN", "program": "our DFT code", "energy_above_hull_meV_per_atom": 97, "magnetic_order": "antiferromagnetic"}, "run_times": {"this_property": ["Our DFT code, r²SCAN single point with Bader charges (10 atoms, 640 k-points, spin-polarised): 32 s on 16 vCPUs (AMD EPYC)."]}}